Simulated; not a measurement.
{"formula": "SrPd3Sb", "space_group": "Imma", "property": "Bader charges", "method": {"name": "r²SCAN, with Bader's analysis of the density", "program": "our DFT code", "known_error": "In our tests on over 100 crystals, our DFT code's and VASP's mean charges of an element differed by 0.01 e in the median, and by about 0.3 e at most, in perchlorates, where our DFT code's match a calculation with all the electrons."}, "notes": ["Sites are numbered by element in the order of the structure's list, and are given only where an element's atoms differ by 0.05 e or more.", "A Bader charge is not an oxidation state: in a salt it's usually smaller, and in an alloy it also counts how the atoms share the space.", "Our own script averages the atoms' charges, and gives any maximum of the density on a bond between two like atoms of a non-metal or metalloid to those atoms.", "Electrons between the atoms, as in an electride, count as an atom's unless the density has a maximum there.", "The values leave out spin–orbit coupling."], "caution": "The crystal's structure or ground state is in some doubt; see the notes after the results.", "values": {"mean_charges_e": {"Sr": 1.47, "Pd": -0.51, "Sb": 0.07}, "charges_of_unlike_sites_e": {"Pd1": -0.44, "Pd2": -0.55}, "mean_basin_volumes_Å3": {"Sr": 20.0, "Pd": 22.8, "Sb": 25.0}}, "structure": {"cell": {"a": 5.601, "b": 9.198, "c": 8.811}, "sites": [["Sr", "4e", 0, 0.25, 0.468], ["Pd", "4e", 0, 0.25, 0.8495], ["Pd", "8g", 0.25, 0.5082, 0.25], ["Sb", "4a", 0, 0, 0]], "relaxed_in": "r²SCAN", "starting_structure": "a calculated one from the Alexandria database"}, "ground_state": {"method": "r²SCAN", "program": "our DFT code", "energy_above_hull_meV_per_atom": 54, "magnetic_order": "none"}, "notes_on_the_results": {"notes": ["The remaining notes are on the crystal's structure and ground state.", "Another structure of this formula, one built by analogy with a form of SrPd₃P, in space group I4_1md, lies 51 meV per atom below the crystal."]}, "run_times": {"this_property": ["Our DFT code, r²SCAN single point with Bader charges (10 atoms, 384 k-points): 50 s on 4 vCPUs (Intel Xeon)."]}}